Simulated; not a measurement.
{"formula": "CsRbP3", "space_group": "Fmmm", "property": "orbital make-up of the electronic states", "method": {"name": "r²SCAN+rVV10, with Löwdin's projections of the states", "program": "our DFT code", "known_error": "In our tests on 61 crystals, our DFT code and VASP agreed within 0.05 eV on a centre and 1 point on a share nine times in ten, but another choice of orbitals often changes a share by 10 to 60% of itself, and typically moves a centre by 0.1 eV, or by 0.3 for an early metal's d and 0.7 for a metal's p."}, "notes": ["Our DFT code projects the states on free atoms' orbitals, made orthogonal by Löwdin's method, and our own script averages over energy, so counts and shares are approximate.", "A shell's centre is the mean energy of the middle 80% of its filled states, over all its element's atoms, and its marks are the means around their 10% and 90% points. Its count includes its share of the bonds, so a formally empty shell has one too.", "Energies are from the valence-band top, and states are counted down to −17 eV. A shell may have gaps between its marks, so its centre is a mean and needn't be a level. Weight in a distant band can pull a mark far out, and the centre too.", "The shares of the highest filled and the lowest empty state are means over any states that are degenerate with them. Those within 0.3 eV can differ, since a flatter band nearby can outweigh that state.", "The empty d shell of Cs isn't projected on, so the other atoms' shares take in part of that weight.", "These states are calculated without spin–orbit coupling, which would split Cs 5p and Rb 4p."], "caution": "Some of these results are doubtful; see the notes after them.", "values": {"filled_shells": {"Cs 5p": {"electrons_per_atom": 6.0, "centre_eV": -9.68, "lower_mark_eV": -10.1, "upper_mark_eV": -9.3}, "Rb 4p": {"electrons_per_atom": 6.0, "centre_eV": -11.86, "lower_mark_eV": -12.2, "upper_mark_eV": -11.7}, "P 3p": {"electrons_per_atom": 3.8, "centre_eV": -3.46, "lower_mark_eV": -9.1, "upper_mark_eV": -0.8}}, "shares_within_0.3_eV_of_the_valence_band_top_percent": {"P 3p": 92, "the rest": 8}, "shares_within_0.3_eV_of_the_conduction_band_bottom_percent": {"P 3p": 60, "the rest": 40}, "shares_of_the_highest_filled_state_percent": {"P 3p": 94, "the rest": 6}, "shares_of_the_lowest_empty_state_percent": {"P 3p": 43, "the rest": 57}}, "structure": {"cell": {"a": 8.844, "b": 9.797, "c": 15.369}, "sites": [["Cs", "8f", 0.25, 0.25, 0.25], ["Rb", "8h", 0, 0.224, 0], ["P", "8i", 0, 0, 0.3598], ["P", "16n", 0.2108, 0, 0.4299]], "relaxed_in": "r²SCAN+rVV10", "starting_structure": "a calculated one, made by putting other elements into a structure from the Materials Project or the Crystallography Open Database and relaxing it with the learned potential PET-OMat"}, "ground_state": {"method": "r²SCAN+rVV10", "program": "our DFT code", "energy_above_hull_meV_per_atom": 2, "magnetic_order": "none"}, "notes_on_the_results": {"notes": ["The highest energy at which Cs 5p holds most of the states is −8.99 eV, and the next band begins 2.95 eV above that. The highest energy at which Rb 4p holds most of the states is −11.49 eV, and the next band begins 1.15 eV above that.", "The rest of the states lies in shells that aren't named, such as most elements' outer s, or in no orbital, as between the atoms. At the conduction-band bottom it is so large that the named shells are a poor description. Most metals' empty p shells aren't projected on, so their neighbours' counts and shares take in part of that weight.", "The remaining notes are on the crystal's structure and ground state.", "At its size, the gap in r²SCAN+rVV10 is typically 20 to 40% too narrow, by our tests, and can be under half the real one."]}, "run_times": {"this_property": ["Our DFT code, r²SCAN+rVV10 single point with density of states (10 atoms, 5×5×5 k-mesh, 9×9×9 k-mesh for the density of states): 25 s on 16 vCPUs (Intel Xeon)."]}}